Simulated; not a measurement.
{"formula": "Na3Mg2PaTe6", "space_group": "C2/m", "property": "electric field gradients and quadrupole couplings", "method": {"name": "r²SCAN+rVV10", "program": "dft", "known_error": "In our tests on 74 crystals, 83 quadrupole couplings of various elements lay typically 10% from the measured ones, and within 25% four times in five, though small ones can be far off."}, "notes": ["The gradients are for atoms at rest. Vzz is the tensor's principal value of largest size. A coupling is the size of eQVzz/h, for the isotope's tabulated quadrupole moment Q (Stone, IAEA, INDC(NDS)-0833, 2021). A site's number counts its element's sites in the structure's order. The gradients are calculated with harder PAW data than usual, which can change the gradients at elements other than Pa by about a tenth.", "Spin–orbit coupling is left out, which can move the gradients at and beside Pa and Te. In our tests it moved some heavy elements' by next to nothing, and Bi's in Bi₂Se₃ by over half.", "The remaining notes are on the crystal's structure and ground state.", "Few compounds of Pa have been made, so a missing competing phase is likelier than usual.", "The gap in r²SCAN+rVV10 is typically 20 to 30% too narrow, by our tests.", "With spin–orbit coupling a gap in r²SCAN+rVV10 is usually too narrow, so it needn't be nearer the real one than the gap without."], "structure": {"cell": {"a": 7.423, "b": 12.849, "c": 7.829, "beta": 108.43}, "sites": [["Na", "2a", 0, 0, 0], ["Na", "4g", 0, 0.3351, 0], ["Mg", "4h", 0, 0.167, 0.5], ["Pa", "2d", 0, 0.5, 0.5], ["Te", "4i", 0.2397, 0, 0.7266], ["Te", "8j", 0.2435, 0.3322, 0.7281]], "relaxed_in": "r²SCAN+rVV10", "starting_structure": "a calculated one from the Alexandria database"}, "values": {"sites": {"Na1": {"Vzz_1e21_V_per_m2": -0.163, "asymmetry": 0.31, "isotope": "23Na", "quadrupole_coupling_size_MHz": 0.409, "highest_NQR_line_MHz": 0.208}, "Na2": {"Vzz_1e21_V_per_m2": -0.155, "asymmetry": 0.17, "isotope": "23Na", "quadrupole_coupling_size_MHz": 0.389, "highest_NQR_line_MHz": 0.195}, "Mg": {"Vzz_1e21_V_per_m2": -0.085, "asymmetry": 0.55, "isotope": "25Mg", "quadrupole_coupling_size_MHz": 0.411, "highest_NQR_line_MHz": 0.117}, "Pa": {"Vzz_1e21_V_per_m2": -0.58, "asymmetry": 0.8, "Vzz_axis": "at 25° to its shortest bond (to Te)"}, "Te1": {"Vzz_1e21_V_per_m2": -4.65, "asymmetry": 0.36}, "Te2": {"Vzz_1e21_V_per_m2": -4.61, "asymmetry": 0.21}}}, "ground_state": {"method": "r²SCAN+rVV10", "program": "dft", "energy_above_hull_meV_per_atom": 0, "magnetic_order": "none"}, "run_times": {"this_property": ["r²SCAN+rVV10 single point with electric field gradients (12 atoms, 5×5×5 k-mesh, 800 eV cutoff): 53 s on 16 vCPUs (Intel Xeon)."]}}